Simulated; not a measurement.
{"kind": "the pinning of a ferroelectric domain wall by a point defect", "material": "Hf₀.₅Zr₀.₅O₂ (ordered, in planes that alternate along c)", "phase": "the polar orthorhombic phase (Pca2₁), with its long axis a, its polar and spacer layers of oxygen stacked along b, and its polar axis c. Its non-polar parent is taken as the cubic fluorite", "condition": "on its own relaxed lattice", "wall": "180° wall on (100), with the tetragonal pattern reversed and the polar layers in register", "domains": "B is A under the operation (a,b,−c) about a cation's site of the cubic fluorite. The tetragonal pattern is the oxygen columns' alternating shift along a.", "route": "As the wall moves, the threefold oxygens pass through the cations' plane, into the next tetrahedron along c.", "defect": "Al in place of Hf, with a charge of −1", "site": "at (0, 0, 0) of the non-polar parent's cell", "method": "Plane-wave PAW DFT at 0 K, with no applied field and no zero-point energy, in our DFT code, whose builds are named with the runs below. The main method is r²SCAN+rVV10, on whose forces the structures were relaxed. The periodic cell has 192 sites and two walls, and is 42 Å long. Its vectors are held at the clean cell's, midway through a step. The defect repeats every 7.1 Å along the wall, one to 51 Å², and every energy is for that area. A uniform background balances its charge, with no correction. Its images make a charged sheet, whose field can attract a wall that is more polarisable than a domain. One wall was put at 6 places, 2.6 Å apart. At each, the defect began on its own site, wherever the switching had carried that, and its diffusion wasn't searched. Deep in a domain the defect lies 11.8 Å or more from either wall. Each time DFT relaxed it, the learned potential PET-MAD then relaxed 11 shaken copies, and DFT tried the lowest other forms that it found, and those from the wall's other places, if any. PET-MAD also relaxed up to 12 starts each time with one nearby oxygen moved by about 1 Å. DFT tried up to three low forms from those, and any like forms from the other places, short of a hop, which lowered 1 of the 8 structures, by up to 0.03 eV. A wall's stated distance leaves out any slide or lean of under a fifth of a step. At its lowest place, the host's moves and any empty site count from a clean cell whose wall lies only about there, which can shift them by 0.1 Å or more. A climbing elastic band joins each place to the next. It began on the clean wall's path, and on another too where PET-MAD found a lower one from other orders of the moving rows. The values in r²SCAN, PBEsol, LDA and HSE06 are single points on the main method's structures, stretched to each one's own lattice, which tend to agree better than separate relaxations would. Our DFT code's energies are on a shifted 2×2×1 k-mesh, at a cutoff of 540 eV (510 in HSE06). Its search for lower electronic states was on for each of those points, which were closed shells, without spin.", "numerical_checks": "For 55 cases in AlN, GaN and ZnO, a cell of 1.5 or 2 times the area, with longer columns, changed 54 bindings by 0.012 eV on average (7% of their mean size, and 0.15 eV at most, though some under 0.04 eV rose by half or more), and one by 0.22 eV, or 46% (GaN's N vacancy with a charge of +3, which took another form in the wider cell). But the barrier through the defect, less the clean wall's, fell in 46 of the 47 that have one, on average by about 100% of its mean size, and in nine enough to change its sign. For three defects in PbTiO₃, at 2.25 times the area, those two changes were 27% and 87%. For six at HfO₂'s Pbca wall, at twice the area, they were 7% and 104%, and for a charged vacancy the second changed sign. At another of HfO₂'s (010) walls three bindings fell by 8 to 38%, most for a charged vacancy that had held the wall partway through a step. So barriers, and such bindings, hold only for the cell that is named. Other walls of fluorites, and the niobates, hadn't been compared so. In 16 cases VASP's bindings on the same structures differed by 4% on average. Three times as many shaken copies changed none of 15 defects in AlN, HfO₂ and PbTiO₃ by over 1 meV, but shakes can miss a lower form altogether. Only fluorites can have had such starts, and the method says if they did. ", "series": ["The 180° wall on (100), with the tetragonal pattern reversed and the polar layers in register, moving so that the threefold oxygens pass through the cations' plane, into the next tetrahedron along c, in Hf₀.₅Zr₀.₅O₂ (ordered, in planes that alternate along c), on its own relaxed lattice, with a defect at (0, 0, 0) of the non-polar parent's cell, in a supercell of 192 sites, changing the defect", "The 180° wall on (100), with the tetragonal pattern reversed and the polar layers in register, moving so that the threefold oxygens pass through the cations' plane, into the next tetrahedron along c, with Al in place of a cation, with a charge of −1, at (0, 0, 0) of the non-polar parent's cell, in a supercell of 192 sites, changing the crystal"], "lab_check": "No measured wall energy, barrier or binding energy was found for HfO₂ or ZrO₂, so these values are unchecked. Of the first twelve 180° walls calculated in Hf₀.₅Zr₀.₅O₂, the main method's lowest is the one that is locally Pbca, which is the one that has been imaged (PMC8814215). That is a weak test, since earlier calculations agree. A preprint's line scans find more La at two of HfO₂'s walls than in the domains (arXiv:2603.15041), and our mark, set beforehand, was that La paired with a vacancy binds by over 0.05 eV at more than half of the walls. It does so at four of the six that were calculated, one of them by only 0.07 eV, and the other two give no binding, since the vacancy hops. That too is weak, as it tests only a sign, and our rule for telling a hop was settled after those runs.", "doubts": ["Some of these results are doubtful; see the notes after them."], "frame": "The wall lies in the xy plane, with the domain A above it and B below, and a step moves it upwards, so that B grows. From the non-polar parent, A's cations are shifted against its anions towards +x, and B's towards −x, and at a 90° wall both towards +z as well. A row is a line of atoms along x.", "meanings": "The binding energy is how far the lowest of the wall's places lies below the defect deep in the domain that it prefers. It's about zero or negative for a defect that repels the wall. The highest climb is the largest rise from any place to a later one as the wall passes, where steps beyond those calculated are taken to have the clean barrier.", "binding_energy_eV": {"r²SCAN+rVV10": 0.271, "r²SCAN": 0.252, "PBEsol": 0.256, "LDA": 0.307, "HSE06": 0.261}, "energy_deep_in_B_less_that_deep_in_A_eV": {"r²SCAN+rVV10": 0.0, "r²SCAN": -0.001, "PBEsol": -0.001, "LDA": -0.001, "HSE06": -0.002}, "clean_wall's_barrier_eV": {"r²SCAN+rVV10": 0.112, "r²SCAN": 0.105, "PBEsol": 0.116, "LDA": 0.138, "HSE06": 0.106}, "highest_climb_to_pass_the_defect_upwards_and_downwards_eV": {"r²SCAN+rVV10": [0.383, 0.54], "r²SCAN": [0.358, 0.526], "PBEsol": [0.372, 0.55], "LDA": [0.445, 0.617], "HSE06": [0.366, 0.534]}, "agreement": "The methods agree on the sign of the defect's binding energy to the wall, and span 18% of the largest value. The methods agree on the sign of the highest climb to pass the defect, in the harder direction, less the clean wall's barrier, and span 12% of the largest value.", "as_the_wall_passes": {"states": ["defect deep in A", "wall 6.5 Å below the defect", "top of band 1", "wall 3.9 Å below the defect", "top of band 2", "wall 0.4 Å above the defect", "top of band 3", "wall 1.8 Å above the defect", "top of band 4", "wall 6.6 Å above the defect", "defect deep in B"], "energies_eV": {"r²SCAN+rVV10": [0.0, 0.045, 0.212, 0.116, 0.269, -0.272, 0.007, -0.101, 0.1, 0.003, 0.0], "r²SCAN": [0.0, 0.053, 0.226, 0.135, 0.273, -0.254, 0.012, -0.131, 0.093, 0.003, -0.001], "PBEsol": [0.0, 0.04, 0.227, 0.129, 0.293, -0.256, -0.005, -0.086, 0.1, 0.001, -0.001], "LDA": [0.0, 0.033, 0.232, 0.114, 0.308, -0.308, -0.012, -0.064, 0.121, 0.001, -0.001], "HSE06": [0.0, 0.055, 0.23, 0.14, 0.272, -0.262, 0.008, -0.159, 0.089, 0.0, -0.002]}}, "in_r²SCAN+rVV10": {"clean_wall_energy_mJ_per_m2": 250, "single_domain": {"lattice_Å": {"a": 5.251, "b": 5.039, "c": 5.063}, "change_of_polarisation_as_the_wall_passes_by_Berry_phases_µC_per_cm2": 134.4}, "deep_in_A": {"Al in place of Hf": {"distances_to_the_nearest_counter_ions_Å": [1.89, 1.9, 1.97, 2.0, 2.11, 2.15, 2.77, 3.17], "Bader_charge": 2.59}, "furthest_move_of_a_host_atom": "O, by 0.27 Å"}, "deep_in_B": {"Al in place of Hf": {"distances_to_the_nearest_counter_ions_Å": [1.89, 1.9, 1.97, 2.0, 2.1, 2.15, 2.77, 3.17], "Bader_charge": 2.59}, "furthest_move_of_a_host_atom": "O, by 0.27 Å"}, "at_the_lowest_of_the_wall's_places": {"Al in place of Hf": {"distances_to_the_nearest_counter_ions_Å": [1.83, 1.91, 1.92, 1.96, 2.09, 2.58, 2.98, 3.22], "Bader_charge": 2.59}, "furthest_move_of_a_host_atom": "O, by 0.49 Å"}}, "from_the_last_filled_level_to_the_first_empty_one_on_the_k-mesh_deep_in_A_deep_in_B_and_at_the_lowest_place_eV": {"about": "The charged sheet bends the bands across this cell, which can narrow these by 1 eV or more, and in a squat cell its images can widen them. So they're neither the crystal's gap nor a lone defect's level.", "r²SCAN+rVV10": [3.89, 3.9, 3.64], "HSE06": [4.94, 4.95, 4.68], "with_the_walls_and_no_defect": {"r²SCAN+rVV10": 4.36, "HSE06": 5.48}}, "structure_in_r²SCAN+rVV10": {"about": "The atoms within 3.9 Å of the defect at the lowest of the wall's places, in Å from it.", "atoms": ["Al 0.000 0.000 0.000", "O -0.488 -1.613 -0.715", "O 1.299 0.783 -1.167", "O 0.606 -0.833 1.617", "O -1.094 1.125 1.172", "O -1.162 0.966 -1.444", "O 1.418 1.688 1.341", "O -2.831 -0.807 0.448", "O 3.060 -0.856 0.533", "O -0.189 3.163 -0.701", "Zr -2.291 2.311 -0.218", "O 2.045 -1.793 -1.957", "Hf 0.158 2.269 -2.489", "Zr 2.541 0.082 2.273", "Zr -2.620 0.039 2.327", "Zr 2.602 2.376 -0.211", "Hf -0.010 2.343 2.675", "O -0.527 -1.020 -3.379", "Hf 0.130 -2.691 -2.404", "Zr -2.461 -2.663 -0.211", "Hf 0.066 -2.549 2.596", "Zr -2.425 -0.040 -2.794", "Zr 2.646 -0.023 -2.754", "O 1.388 -3.439 1.190", "Zr 2.771 -2.728 -0.218"]}, "notes_on_the_results": {"doubts": ["From 2 of its places all or part of the flat wall leant or moved, as it relaxed or in the search for lower forms.", "At its lowest place the wall is partway through a step. Holding it there costs more for a larger area, so the binding depends on the defects' spacing."]}, "run_times": ["r²SCAN+rVV10 relaxation of the unit cell in our DFT code, with starts or steps proposed by the learned potential PET-MAD, and its Berry phases (12 atoms): 55 s on 8 vCPUs (AMD EPYC).", "r²SCAN+rVV10 relaxations and elastic bands of a clean wall in our DFT code, with starts or steps proposed by the learned potential PET-MAD and a rough term for long-range fields (96 atoms): 1,049 s on 16 vCPUs (AMD EPYC).", "r²SCAN+rVV10 single points in our DFT code, with a search for lower electronic states, 3 runs (96 to 192 atoms): 514 to 3,508 s each on 16 vCPUs (AMD EPYC, Intel Xeon).", "r²SCAN+rVV10 relaxations and elastic bands of the clean wall in the defect's cell, in our DFT code, with starts or steps proposed by the learned potential PET-MAD (192 atoms): 2,527 s on 32 vCPUs (AMD EPYC).", "r²SCAN+rVV10 relaxations of the defect with the wall at one place, in our DFT code, with starts or steps proposed by the learned potential PET-MAD, 8 runs (192 atoms): 256 to 1,424 s each on 16 vCPUs (AMD EPYC, Intel Xeon).", "r²SCAN+rVV10 relaxations in our DFT code, where the defect's forms at the wall's places differed, from each other's, 2 runs (192 atoms): 2,593 to 3,395 s each on 16 vCPUs (AMD EPYC).", "a search by the learned potential PET-MAD for forms of the defect with one anion moved far, and r²SCAN+rVV10 relaxations in our DFT code of any low ones, 8 runs (192 atoms): 87 to 649 s each on 16 vCPUs (AMD EPYC, Intel Xeon, Intel Xeon Platinum 8488C).", "r²SCAN+rVV10 elastic bands of one step of the wall, in our DFT code, with starts or steps proposed by the learned potential PET-MAD, 4 runs (192 atoms): 1,953 to 11,368 s each on 16 vCPUs (AMD EPYC 9755, Intel Xeon, Intel Xeon 6975P-C).", "r²SCAN relaxation of the unit cell in our DFT code, with starts or steps proposed by the learned potential PET-MAD, and its Berry phases (12 atoms): 61 s on 8 vCPUs (AMD EPYC).", "r²SCAN single points in our DFT code, with a search for lower electronic states, 2 runs (192 atoms): 1,567 to 3,463 s each on 16 vCPUs (AMD EPYC, Intel Xeon).", "PBEsol relaxation of the unit cell in our DFT code, with starts or steps proposed by the learned potential PET-MAD, and its Berry phases (12 atoms): 62 s on 8 vCPUs (AMD EPYC).", "PBEsol single points in our DFT code, with a search for lower electronic states, 2 runs (192 atoms): 370 to 865 s each on 16 vCPUs (Intel Xeon).", "LDA relaxation of the unit cell in our DFT code, with starts or steps proposed by the learned potential PET-MAD, and its Berry phases (12 atoms): 55 s on 8 vCPUs (AMD EPYC).", "LDA single points in our DFT code, with a search for lower electronic states, 2 runs (192 atoms): 613 to 698 s each on 16 vCPUs (AMD EPYC, Intel Xeon).", "HSE06 relaxation of the unit cell in our DFT code, with starts or steps proposed by the learned potential PET-MAD (12 atoms): 60 s on 8 vCPUs (AMD EPYC).", "HSE06 single points in our DFT code, with a search for lower electronic states, 2 runs (192 atoms): 3,895 to 9,330 s each on 32 vCPUs (AMD EPYC, Intel Xeon)."]}